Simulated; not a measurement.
{"series": "Loss of CO from M(CO)5(PEt3) as a neutral molecule, in the gas", "what_changes": "the central atom, M", "about": "These values are gathered from the members' own records, and the series may have further members that aren't given here. A pair of members is compared in the methods that have both. The methods disagree on it if two put it in opposite orders, each by more than any stated margin, and it's otherwise too close to tell if one is within that margin. Signs are counted likewise. A percentage is null where the mean size is within the margin. Agreement between methods doesn't show that they're right.", "quantities": [{"quantity": "the reaction's enthalpy at 298 K, in kJ/mol", "methods_and_checks": ["Single points, in Gaussian bases, on PBE0-D3(BJ) structures, with shared vibrational and spin–orbit terms. CCSD(T) is in a triple-zeta basis, with MP2's correction to quadruple zeta. A member may never have been made. The check that follows covers only the members that are marked as within it. On 25 measured binding enthalpies of neutral ligands (mostly CO on transition metals, and amines and ethers on group 13), ωB97M-V is off by a mean of 13 kJ/mol (12%), and misses the marks that were set beforehand."], "members": [{"member": "Cr(CO)5(PEt3)", "note": "It's within the check. The DFT code warned of Cr(CO)5(PEt3) in CCSD(T) (failed full ci check), so that method's value is less sure.", "ωB97M-V": 169.4, "PBE0-D3(BJ)": 191.6, "r²SCAN-D4": 196.8, "ωB97M(2)": 195.4, "CCSD(T)": 182.8}, {"member": "W(CO)5(PEt3)", "note": "It's within the check.", "ωB97M-V": 181.4, "PBE0-D3(BJ)": 199.5, "r²SCAN-D4": 202.2, "ωB97M(2)": 187.4, "CCSD(T)": 179.3}], "agreement": {"margin": 4.0, "all methods": {"on_each_member's_sign": {"agree": 2, "disagree": 0}, "on_each_pair's_order": {"agree": 0, "disagree": 1}}, "PBE0-D3(BJ) against ωB97M-V": {"on_each_member's_sign": {"agree": 2, "disagree": 0}, "on_each_pair's_order": {"agree": 1, "disagree": 0}, "mean_difference": 20.1, "mean_absolute_difference_as_percent_of_the_mean_size": 11.5, "mean_absolute_difference_in_changes_between_members_as_percent_of_their_mean_size": 34.2}, "r²SCAN-D4 against ωB97M-V": {"on_each_member's_sign": {"agree": 2, "disagree": 0}, "on_each_pair's_order": {"agree": 1, "disagree": 0}, "mean_difference": 24.1, "mean_absolute_difference_as_percent_of_the_mean_size": 13.7, "mean_absolute_difference_in_changes_between_members_as_percent_of_their_mean_size": 55.0}, "ωB97M(2) against ωB97M-V": {"on_each_member's_sign": {"agree": 2, "disagree": 0}, "on_each_pair's_order": {"agree": 0, "disagree": 1}, "mean_difference": 16.0, "mean_absolute_difference_as_percent_of_the_mean_size": 9.1, "mean_absolute_difference_in_changes_between_members_as_percent_of_their_mean_size": 166.7}, "CCSD(T) against ωB97M-V": {"on_each_member's_sign": {"agree": 2, "disagree": 0}, "on_each_pair's_order": {"agree": 0, "disagree": 0, "too_close_to_tell": 1}, "mean_difference": 5.65, "mean_absolute_difference_as_percent_of_the_mean_size": 4.4, "mean_absolute_difference_in_changes_between_members_as_percent_of_their_mean_size": 129.2}}}, {"quantity": "the length of the bond that breaks, in Å", "methods_and_checks": ["Relaxed in PBE0-D3(BJ), in the DFT code. On 33 measured gas-phase bond lengths, PBE0-D3(BJ) is off by a mean of 0.009 Å (0.5%), and passes the marks that were set beforehand."], "members": [{"member": "Cr(CO)5(PEt3)", "PBE0-D3(BJ)": 1.873}, {"member": "W(CO)5(PEt3)", "PBE0-D3(BJ)": 2.034}]}]}